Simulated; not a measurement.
{"formula": "Ca4IrSb", "space_group": "C2/c", "property": "electric field gradients and quadrupole couplings", "method": {"name": "r²SCAN", "program": "dft", "known_error": "These runs use the DFT code's usual PAW data, as the ground state did."}, "notes": ["The gradients are for atoms at rest. Vzz is the tensor's principal value of largest size. A coupling is the size of eQVzz/h, for the isotope's tabulated quadrupole moment Q (Stone, IAEA, INDC(NDS)-0833, 2021). A site's number counts its element's sites in the structure's order.", "Spin–orbit coupling is left out, which can move the gradients at and beside Ir and Sb. In our tests it moved some heavy elements' by next to nothing, and Bi's in Bi₂Se₃ by over half.", "The gradients are those of the magnetic state, whose order, uneven filling of the orbitals or slight distortion can give a site a gradient or an asymmetry that the structure's symmetry forbids. Where it makes a site's atoms differ, the largest is given. An NQR line leaves out the hyperfine field of that order, which would split it."], "caution": "Some of these results are doubtful; see the notes after them.", "structure": {"cell": {"a": 9.355, "b": 13.842, "c": 6.336, "beta": 118.74}, "sites": [["Ca", "8f", 0.1144, 0.1682, 0.0778], ["Ca", "8f", 0.2205, 0.4396, 0.3073], ["Ir", "4e", 0, 0.0009, 0.25], ["Sb", "4e", 0, 0.6339, 0.25]], "relaxed_in": "r²SCAN", "starting_structure": "a calculated one from the Alexandria database"}, "values": {"sites": {"Ca1": {"Vzz_1e21_V_per_m2": -2.39, "asymmetry": 0.17, "isotope": "43Ca", "quadrupole_coupling_size_MHz": 2.35, "highest_NQR_line_MHz": 0.503}, "Ca2": {"Vzz_1e21_V_per_m2": -2.99, "asymmetry": 0.62, "isotope": "43Ca", "quadrupole_coupling_size_MHz": 2.95, "highest_NQR_line_MHz": 0.608}, "Ir": {"Vzz_1e21_V_per_m2": -30.7, "asymmetry": 0.41, "Vzz_axis": "along c (towards a neighbouring Ir)", "isotope": "191Ir", "quadrupole_coupling_size_MHz": 606, "highest_NQR_line_MHz": 312}, "Sb": {"Vzz_1e21_V_per_m2": 8.98, "asymmetry": 0.01, "isotope": "121Sb", "quadrupole_coupling_size_MHz": 118, "highest_NQR_line_MHz": 35.4}}}, "ground_state": {"method": "r²SCAN", "program": "dft", "energy_above_hull_meV_per_atom": 44, "magnetic_order": "ferromagnetic", "kind_of_order_is_decided_in_this_method": false}, "notes_on_the_results": {"notes": ["The gradient at Ir is less sure than the known error says.", "At Ca1, Ca2 and Sb, a coarser mesh of k-points may change the gradient by up to a quarter, or by 0.04 × 10²¹ V/m² where it is small.", "The remaining notes are on the crystal's structure and ground state.", "The magnetic order is undecided, since a rougher run with opposed spins, which are slight within the atomic spheres, ended near or below parallel spins and wasn't followed up. DFT often gives a metal weak moments that the real one lacks, so this one's may not be real."]}, "run_times": {"this_property": ["r²SCAN single point with electric field gradients (12 atoms, 528 k-points, spin-polarised): 3.6 min on 16 vCPUs (Intel Xeon).", "r²SCAN single point with electric field gradients on a coarser k-mesh as a check (12 atoms, 288 k-points, spin-polarised): 2.6 min on 16 vCPUs (Intel Xeon).", "Together these used 99 vCPU-minutes."]}}